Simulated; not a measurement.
{"series": "Capture at the (+1/0) level of C_O in bixbyite In₂O₃, alone and with a neighbouring defect", "what_changes": "the neighbour", "about": "These values are gathered from the members' own records, and the series may have further members that aren't given here. A pair of members is compared in the methods that have both. The methods disagree on it if two put it in opposite orders, each by more than any stated margin, and it's otherwise too close to tell if one is within that margin. Signs are counted likewise. A percentage is null where the mean size is within the margin. Agreement between methods doesn't show that they're right.", "quantities": [{"quantity": "the level above the valence band, in eV", "methods_and_checks": ["DFT, in supercells of 120 to 224 sites, with the screened hybrid HSE06, r²SCAN with 1/ε∞ of exact exchange (DD-r²SCAN), the middle-range hybrid HISS and plain r²SCAN. Each has its own band edges and its own curves, along the line between the two charges' minima. A small v is a vacancy. HSE06's levels passed their lab check, missing 55 measured ones, mostly in Si, Ge and GaN, by 0.13 eV on average (10% of the gap), while HISS's and r²SCAN's failed it. HSE06's differences within a host missed by 0.14 eV, nearly their own mean size, its only three in oxides were about 0.4 eV too shallow, and no gate oxide or silicon nitride was checked."], "members": [{"member": "C_O–v_O", "note": "+1 is never the stable charge.", "HSE06": 2.1, "DD-r²SCAN": 2.71, "HISS": 2.71, "r²SCAN": 1.49}, {"member": "C_O–Sn_In", "note": "It lies on site 1 of In's 2 kinds (6 O at a mean 2.18 Å in the crystal). +1 is never the stable charge. Its own record has further notes.", "HSE06": 2.3, "DD-r²SCAN": 2.54, "HISS": 2.72, "r²SCAN": 1.38}], "agreement": {"margin": 0.03, "all methods": {"on_each_member's_sign": {"agree": 2, "disagree": 0}, "on_each_pair's_order": {"agree": 0, "disagree": 1}}, "DD-r²SCAN against HSE06": {"on_each_member's_sign": {"agree": 2, "disagree": 0}, "on_each_pair's_order": {"agree": 0, "disagree": 1}, "mean_difference": 0.425, "mean_absolute_difference_as_percent_of_the_mean_size": 19.3, "mean_absolute_difference_in_changes_between_members_as_percent_of_their_mean_size": 185.0}, "HISS against HSE06": {"on_each_member's_sign": {"agree": 2, "disagree": 0}, "on_each_pair's_order": {"agree": 0, "disagree": 0, "too_close_to_tell": 1}, "mean_difference": 0.515, "mean_absolute_difference_as_percent_of_the_mean_size": 23.4, "mean_absolute_difference_in_changes_between_members_as_percent_of_their_mean_size": 95.0}, "r²SCAN against HSE06": {"on_each_member's_sign": {"agree": 2, "disagree": 0}, "on_each_pair's_order": {"agree": 0, "disagree": 1}, "mean_difference": -0.765, "mean_absolute_difference_as_percent_of_the_mean_size": 34.8, "mean_absolute_difference_in_changes_between_members_as_percent_of_their_mean_size": 155.0}}}, {"quantity": "the mean of the two charges' relaxation energies, in eV", "methods_and_checks": ["DFT, in supercells of 120 to 224 sites, with the screened hybrid HSE06, r²SCAN with 1/ε∞ of exact exchange (DD-r²SCAN), the middle-range hybrid HISS and plain r²SCAN. Each has its own band edges and its own curves, along the line between the two charges' minima. A small v is a vacancy. These missed their lab check: 20 in HSE06, mostly in GaN, were too large by 0.17 eV on average (53% of their mean), as an offset and not a factor, though changes within a host were good to 28%."], "members": [{"member": "C_O–v_O", "note": "+1 is never the stable charge.", "DD-r²SCAN": 0.88, "HISS": 0.98, "r²SCAN": 0.68}, {"member": "C_O–Sn_In", "note": "It lies on site 1 of In's 2 kinds (6 O at a mean 2.18 Å in the crystal). +1 is never the stable charge. Its own record has further notes. HSE06's, DD-r²SCAN's, HISS's and r²SCAN's rest on an extended curve.", "DD-r²SCAN": 2.58}]}, {"quantity": "the classical barrier to capturing an electron, in eV, where the level is in the gap and the curves give one under 2.5", "methods_and_checks": ["DFT, in supercells of 120 to 224 sites, with the screened hybrid HSE06, r²SCAN with 1/ε∞ of exact exchange (DD-r²SCAN), the middle-range hybrid HISS and plain r²SCAN. Each has its own band edges and its own curves, along the line between the two charges' minima. A small v is a vacancy. These missed their lab check: half of 16 in HSE06 were 0.12 to 2.3 eV where the measured activation energy is under 0.09, so a high one doesn't show that the real capture is slow."], "members": [{"member": "C_O–v_O", "note": "+1 is never the stable charge.", "HSE06": 0.03, "DD-r²SCAN": 0.0, "HISS": 0.01, "r²SCAN": 0.09}, {"member": "C_O–Sn_In", "note": "It lies on site 1 of In's 2 kinds (6 O at a mean 2.18 Å in the crystal). +1 is never the stable charge. Its own record has further notes."}]}, {"quantity": "the classical barrier to capturing a hole, in eV, where the level is in the gap and the curves give one under 2.5", "methods_and_checks": ["DFT, in supercells of 120 to 224 sites, with the screened hybrid HSE06, r²SCAN with 1/ε∞ of exact exchange (DD-r²SCAN), the middle-range hybrid HISS and plain r²SCAN. Each has its own band edges and its own curves, along the line between the two charges' minima. A small v is a vacancy. These missed their lab check: half of 16 in HSE06 were 0.12 to 2.3 eV where the measured activation energy is under 0.09, so a high one doesn't show that the real capture is slow."], "members": [{"member": "C_O–v_O", "note": "+1 is never the stable charge. HSE06's, DD-r²SCAN's and HISS's rest on an extended curve."}, {"member": "C_O–Sn_In", "note": "It lies on site 1 of In's 2 kinds (6 O at a mean 2.18 Å in the crystal). +1 is never the stable charge. Its own record has further notes.", "r²SCAN": 0.04}]}]}